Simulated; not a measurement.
{"formula": "Sr2VMoO6", "space_group": "Cmme", "property": "a calculation that gave no result", "of": {"calculation": "the electrons' response", "settings": {"functional": "hse06"}}, "method": {"name": "the electrons' response in HSE06, for the crystal as relaxed in r²SCAN+U (U = 1 eV on V and 2.7 eV on Mo)", "program": "our DFT code"}, "notes": ["The remaining notes are on the crystal's structure and ground state.", "In r²SCAN+U, our DFT code puts Mo₂O₃, of which our lists have no measured sample, 0.2 eV per Mo below a mixture of Mo and MoO₂, with the metal at its fitted energy. VASP, whose U acts on other orbitals, puts it 0.1 eV above. So the energy of a reaction in which trivalent Mo changes its valence is unsure by a few tenths of an eV per Mo, which can bear on the energy above the hull.", "The gap in r²SCAN+U may be too narrow, but a U on Mo or W can also open a gap in a crystal that is really a metal.", "r²SCAN+U can choose the wrong magnetic order, or give one to a crystal that really has none.", "A U can give moments to a compound with one d electron that really has none, as it does the metal SrVO₃, and VO₂, whose ions really pair.", "With a U, an order of the d orbitals can distort a crystal far more than it really does."], "caution": "The crystal's structure or ground state is in some doubt; see the notes after the results.", "structure": {"cell": {"a": 7.884, "b": 7.928, "c": 7.79}, "sites": [["Sr", "8n", 0.2499, 0.25, 0.2309], ["V", "4c", 0, 0, 0], ["Mo", "4d", 0, 0, 0.5], ["O", "4a", 0.25, 0, 0], ["O", "4b", 0.25, 0, 0.5], ["O", "4g", 0, 0.25, 0.5328], ["O", "4g", 0, 0.25, 0.9793], ["O", "8m", 0, 0.0237, 0.2395]], "relaxed_in": "r²SCAN+U (U = 1 eV on V and 2.7 eV on Mo)", "starting_structure": "a calculated one from the Materials Project"}, "ground_state": {"method": "r²SCAN+U", "program": "our DFT code", "energy_above_hull_meV_per_atom": 19, "magnetic_order": "antiferromagnetic"}, "notes_on_the_results": {"notes": ["It was stopped before it finished.", "The remaining notes are on the crystal's structure and ground state.", "The crystal's relaxation began in space group Pmna with 20 atoms in the primitive cell, and didn't keep that symmetry.", "Another structure of this formula, one built by analogy with a form of Sr₂MnMoO₆, in space group I4/m, lies 12 meV per atom below the crystal.", "The lowest calculated mixture of competing phases rests on the fitted energy of Mo, with which that metal's compounds are usually off by 0.1 eV for each of its atoms, and seldom by over 0.3. Alloys and other metal-rich compounds of Mo are left out in r²SCAN+U, and one of them might lower the mixture."]}, "run_times": {"this_calculation": ["Our DFT code, HSE06 single point, unfinished (40 atoms, 3×3×3 k-mesh, spin-polarised): 5.0 h on 16 vCPUs (Intel Xeon)."]}}